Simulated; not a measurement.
{"series": "Ions by the loss of X from Ga(NH2)2X, in the gas", "what_changes": "the ligand X", "about": "These values are gathered from the members' own records, and the series may have further members that aren't given here. A pair of members is compared in the methods that have both. The methods disagree on it if two put it in opposite orders, each by more than any stated margin, and it's otherwise too close to tell if one is within that margin. Signs are counted likewise. A percentage is null where the mean size is within the margin. Agreement between methods doesn't show that they're right.", "quantities": [{"quantity": "the threshold at 0 K of dissociative attachment, with the electron on what is lost, in eV", "methods_and_checks": ["A threshold is the least energy that an electron has to bring for the parts at rest, with no barrier or resonance calculated, and a negative one means that the step gives out energy. Single points in PySCF, in a triple-zeta basis with diffuse functions (quadruple zeta for CCSD(T)), on ωB97X-D3(BJ) structures, with a shared spin–orbit shift and, unless the value is vertical, zero-point energy. A member may never have been made. Each ion has the lowest form that any start reached. Other isomers weren't searched for, and may lie lower. Thresholds of attachment aren't checked against measurements."], "members": [{"member": "e⁻ + GaH(NH2)2 → Ga(NH2)2 + H⁻ (X = H)", "ωB97M-V": 2.79, "PBE0-D3(BJ)": 2.82, "r²SCAN-D4": 2.74, "B2GP-PLYP-D3(BJ)": 2.98, "CCSD(T)": 2.87}, {"member": "e⁻ + GaMe(NH2)2 → Ga(NH2)2 + CH3⁻ (X = Me)", "ωB97M-V": 3.32, "PBE0-D3(BJ)": 3.33, "r²SCAN-D4": 3.21, "B2GP-PLYP-D3(BJ)": 3.37, "CCSD(T)": 3.34}, {"member": "e⁻ + GaCl(NH2)2 → Ga(NH2)2 + Cl⁻ (X = Cl)", "ωB97M-V": 0.99, "PBE0-D3(BJ)": 0.99, "r²SCAN-D4": 0.93, "B2GP-PLYP-D3(BJ)": 1.04, "CCSD(T)": 1.07}, {"member": "e⁻ + Ga(NH2)3 → Ga(NH2)2 + NH2⁻ (X = NH2, amido)", "ωB97M-V": 3.15, "PBE0-D3(BJ)": 3.14, "r²SCAN-D4": 3.03, "B2GP-PLYP-D3(BJ)": 3.17, "CCSD(T)": 3.16}], "agreement": {"margin": 0.05, "all methods": {"on_each_member's_sign": {"agree": 4, "disagree": 0}, "on_each_pair's_order": {"agree": 6, "disagree": 0}}, "PBE0-D3(BJ) against ωB97M-V": {"on_each_member's_sign": {"agree": 4, "disagree": 0}, "on_each_pair's_order": {"agree": 6, "disagree": 0}, "mean_difference": 0.0075, "mean_absolute_difference_as_percent_of_the_mean_size": 0.5, "mean_absolute_difference_in_changes_between_members_as_percent_of_their_mean_size": 1.8}, "r²SCAN-D4 against ωB97M-V": {"on_each_member's_sign": {"agree": 4, "disagree": 0}, "on_each_pair's_order": {"agree": 6, "disagree": 0}, "mean_difference": -0.085, "mean_absolute_difference_as_percent_of_the_mean_size": 3.3, "mean_absolute_difference_in_changes_between_members_as_percent_of_their_mean_size": 3.5}, "B2GP-PLYP-D3(BJ) against ωB97M-V": {"on_each_member's_sign": {"agree": 4, "disagree": 0}, "on_each_pair's_order": {"agree": 6, "disagree": 0}, "mean_difference": 0.0775, "mean_absolute_difference_as_percent_of_the_mean_size": 3.0, "mean_absolute_difference_in_changes_between_members_as_percent_of_their_mean_size": 6.9}, "CCSD(T) against ωB97M-V": {"on_each_member's_sign": {"agree": 4, "disagree": 0}, "on_each_pair's_order": {"agree": 6, "disagree": 0}, "mean_difference": 0.0475, "mean_absolute_difference_as_percent_of_the_mean_size": 1.9, "mean_absolute_difference_in_changes_between_members_as_percent_of_their_mean_size": 3.7}}}, {"quantity": "the threshold at 0 K of dissociative ionisation, in eV", "methods_and_checks": ["A threshold is the least energy that an electron has to bring for the parts at rest, with no barrier or resonance calculated, and a negative one means that the step gives out energy. Single points in PySCF, in a triple-zeta basis with diffuse functions (quadruple zeta for CCSD(T)), on ωB97X-D3(BJ) structures, with a shared spin–orbit shift and, unless the value is vertical, zero-point energy. A member may never have been made. Each ion has the lowest form that any start reached. Other isomers weren't searched for, and may lie lower. The check that follows covers only the members that are marked as within it. On 16 measured thresholds of dissociative ionisation (of halomethanes, three hydrides and three carbonyls), ωB97M-V is off by a mean of 0.25 eV (2.1%), which passes the limit of 3% that was set beforehand, as do its trends."], "members": [{"member": "e⁻ + GaH(NH2)2 → Ga(NH2)2⁺ + H + 2 e⁻ (X = H)", "ωB97M-V": 10.13, "PBE0-D3(BJ)": 10.03, "r²SCAN-D4": 10.17, "B2GP-PLYP-D3(BJ)": 10.08, "CCSD(T)": 10.23}, {"member": "e⁻ + GaMe(NH2)2 → Ga(NH2)2⁺ + CH3 + 2 e⁻ (X = Me)", "ωB97M-V": 9.95, "PBE0-D3(BJ)": 9.88, "r²SCAN-D4": 9.82, "B2GP-PLYP-D3(BJ)": 9.91, "CCSD(T)": 10.04}, {"member": "e⁻ + GaCl(NH2)2 → Ga(NH2)2⁺ + Cl + 2 e⁻ (X = Cl)", "ωB97M-V": 11.16, "PBE0-D3(BJ)": 11.13, "r²SCAN-D4": 11.24, "B2GP-PLYP-D3(BJ)": 11.14, "CCSD(T)": 11.24}, {"member": "e⁻ + Ga(NH2)3 → Ga(NH2)2⁺ + NH2 + 2 e⁻ (X = NH2, amido)", "ωB97M-V": 10.4, "PBE0-D3(BJ)": 10.3, "r²SCAN-D4": 10.31, "B2GP-PLYP-D3(BJ)": 10.4, "CCSD(T)": 10.53}], "agreement": {"margin": 0.05, "all methods": {"on_each_member's_sign": {"agree": 4, "disagree": 0}, "on_each_pair's_order": {"agree": 6, "disagree": 0}}, "PBE0-D3(BJ) against ωB97M-V": {"on_each_member's_sign": {"agree": 4, "disagree": 0}, "on_each_pair's_order": {"agree": 6, "disagree": 0}, "mean_difference": -0.075, "mean_absolute_difference_as_percent_of_the_mean_size": 0.7, "mean_absolute_difference_in_changes_between_members_as_percent_of_their_mean_size": 6.2}, "r²SCAN-D4 against ωB97M-V": {"on_each_member's_sign": {"agree": 4, "disagree": 0}, "on_each_pair's_order": {"agree": 6, "disagree": 0}, "mean_difference": -0.025, "mean_absolute_difference_as_percent_of_the_mean_size": 0.8, "mean_absolute_difference_in_changes_between_members_as_percent_of_their_mean_size": 19.5}, "B2GP-PLYP-D3(BJ) against ωB97M-V": {"on_each_member's_sign": {"agree": 4, "disagree": 0}, "on_each_pair's_order": {"agree": 6, "disagree": 0}, "mean_difference": -0.0275, "mean_absolute_difference_as_percent_of_the_mean_size": 0.3, "mean_absolute_difference_in_changes_between_members_as_percent_of_their_mean_size": 4.4}, "CCSD(T) against ωB97M-V": {"on_each_member's_sign": {"agree": 4, "disagree": 0}, "on_each_pair's_order": {"agree": 6, "disagree": 0}, "mean_difference": 0.1, "mean_absolute_difference_as_percent_of_the_mean_size": 1.0, "mean_absolute_difference_in_changes_between_members_as_percent_of_their_mean_size": 4.1}}}, {"quantity": "the threshold at 0 K of dissociative attachment, with the electron on what remains, in eV", "methods_and_checks": ["A threshold is the least energy that an electron has to bring for the parts at rest, with no barrier or resonance calculated, and a negative one means that the step gives out energy. Single points in PySCF, in a triple-zeta basis with diffuse functions (quadruple zeta for CCSD(T)), on ωB97X-D3(BJ) structures, with a shared spin–orbit shift and, unless the value is vertical, zero-point energy. A member may never have been made. Each ion has the lowest form that any start reached. Other isomers weren't searched for, and may lie lower. Thresholds of attachment aren't checked against measurements."], "members": [{"member": "e⁻ + GaH(NH2)2 → Ga(NH2)2⁻ + H (X = H)", "ωB97M-V": 2.09, "PBE0-D3(BJ)": 2.06, "r²SCAN-D4": 2.07, "B2GP-PLYP-D3(BJ)": 2.08, "CCSD(T)": 2.09}, {"member": "e⁻ + GaMe(NH2)2 → Ga(NH2)2⁻ + CH3 (X = Me)", "ωB97M-V": 1.91, "PBE0-D3(BJ)": 1.91, "r²SCAN-D4": 1.73, "B2GP-PLYP-D3(BJ)": 1.91, "CCSD(T)": 1.9}, {"member": "e⁻ + GaCl(NH2)2 → Ga(NH2)2⁻ + Cl (X = Cl)", "ωB97M-V": 3.11, "PBE0-D3(BJ)": 3.16, "r²SCAN-D4": 3.15, "B2GP-PLYP-D3(BJ)": 3.14, "CCSD(T)": 3.1}, {"member": "e⁻ + Ga(NH2)3 → Ga(NH2)2⁻ + NH2 (X = NH2, amido)", "ωB97M-V": 2.35, "PBE0-D3(BJ)": 2.33, "r²SCAN-D4": 2.21, "B2GP-PLYP-D3(BJ)": 2.4, "CCSD(T)": 2.39}], "agreement": {"margin": 0.05, "all methods": {"on_each_member's_sign": {"agree": 4, "disagree": 0}, "on_each_pair's_order": {"agree": 6, "disagree": 0}}, "PBE0-D3(BJ) against ωB97M-V": {"on_each_member's_sign": {"agree": 4, "disagree": 0}, "on_each_pair's_order": {"agree": 6, "disagree": 0}, "mean_difference": 0.0, "mean_absolute_difference_as_percent_of_the_mean_size": 1.1, "mean_absolute_difference_in_changes_between_members_as_percent_of_their_mean_size": 6.7}, "r²SCAN-D4 against ωB97M-V": {"on_each_member's_sign": {"agree": 4, "disagree": 0}, "on_each_pair's_order": {"agree": 6, "disagree": 0}, "mean_difference": -0.075, "mean_absolute_difference_as_percent_of_the_mean_size": 4.0, "mean_absolute_difference_in_changes_between_members_as_percent_of_their_mean_size": 20.2}, "B2GP-PLYP-D3(BJ) against ωB97M-V": {"on_each_member's_sign": {"agree": 4, "disagree": 0}, "on_each_pair's_order": {"agree": 6, "disagree": 0}, "mean_difference": 0.0175, "mean_absolute_difference_as_percent_of_the_mean_size": 1.0, "mean_absolute_difference_in_changes_between_members_as_percent_of_their_mean_size": 5.4}, "CCSD(T) against ωB97M-V": {"on_each_member's_sign": {"agree": 4, "disagree": 0}, "on_each_pair's_order": {"agree": 6, "disagree": 0}, "mean_difference": 0.005, "mean_absolute_difference_as_percent_of_the_mean_size": 0.6, "mean_absolute_difference_in_changes_between_members_as_percent_of_their_mean_size": 4.1}}}]}